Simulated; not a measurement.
{"material": "GaN with Li on 4.17% of the cation sites and Ti on 8.33% of the cation sites, stress-free", "series": ["GaN with n Li on cation sites and 2n Ti on cation sites, in a cell of 48 formula units, stress-free: the number n changes", "GaN with 2 Li on cation sites and 4 X on cation sites, in a cell of 48 formula units, stress-free: the element X changes"], "method": "Plane-wave PAW DFT in our DFT code, with static nuclei, in a neutral periodic cell of 48 formula units, Ga42Ti4Li2N48. Structures were searched with the learned potential PET-MAD, which also proposed the steps, and relaxed on r²SCAN+rVV10's forces at the k-point (¼, ¼, ¼). Values in r²SCAN, PBEsol and LDA are each relaxed again in that functional, on its own lattice, and HSE06's are single points on the r²SCAN+rVV10 structures. Energies, gaps and charges are taken on four k-points that include Γ, after a search for lower electronic states, which also tries spin in the main method, and in the others if the gap is narrow. A gap is between the last filled and the first empty level there, a defect's included. The smooth cutoff is centred at 570 eV, or 510 eV in HSE06. The cell's size and c/a are free, and it keeps its hexagonal or cubic shape. The cations are in one fixed quasi-random arrangement. Coordinations are Hoppe's effective ones, with their weighted bond lengths. The layered structure is the wurtzite's own cell, relaxed with each column's mean buckling held at zero, so it needn't be a minimum. Rock salt and zinc blende have a quasi-random arrangement of their own. Two cells' levels are lined up by the mean electrostatic potential at their N atoms. There is no vibrational, surface or interface energy.", "known_errors": ["The checks against measurements give mean differences, for r²SCAN+rVV10 unless another method is named. Our marks were set beforehand. A value's is in brackets, and changes between compositions or stresses have to be within 50% of their size, with 80% going the right way.", "The lattice constant a, against AlScN and GaScN films: 0.8% off on 13 values (mark 1%); the changes are 31% off; 9 of 9 go the right way. This met our marks.", "The ratio c/a, against AlScN, AlBN, GaScN and ZnMgO films: 0.9% off on 20 values (mark 1.5%); the changes are 33% off; 12 of 12 go the right way. This met our marks.", "The HSE06 gap, against AlScN, AlBN, AlYN and ZnMgO films: 12% off on 13 values (mark 10%); the changes are 39% off; 7 of 8 go the right way. This missed our marks.", "The dopant's share past which rock salt is lower than wurtzite, against where it first appears in films: 33% off on 4 values (mark 25%). This missed our marks. It's 49% against 35 to 40% in AlScN, 37% against 58% in ZnMgO, and 19% against 30% in AlCrN.", "Other dopants weren't checked, nor the effects of vacancies or strain.", "VASP's r²SCAN+rVV10 differs by 1% on 7 energies (of 339 meV per formula unit on average).", "In undoped crystals, on 33 energies (of 350 meV per formula unit on average), the differences from the RPA are 3% for r²SCAN+rVV10, 5% for r²SCAN, 9% for PBEsol, 6% for LDA and 4% for HSE06.", "A doped cell's stress-free phases are searched twice, the second time harder. So a lower form may remain.", "Another quasi-random arrangement of the dopants changed 36 energies between phases by 5% on average, and 27 meV per formula unit at most."], "energy_over_the_wurtzite_phase_meV_per_formula_unit": {"layered hexagonal (held flat)": {"r²SCAN+rVV10": 374.6, "r²SCAN": 382.2, "PBEsol": 353.1, "LDA": 364.3, "HSE06": 379.2, "methods_agree_on_the_sign": "yes"}, "rock salt": {"r²SCAN+rVV10": 693.1, "r²SCAN": 747.5, "PBEsol": 661.8, "LDA": 670.7, "HSE06": 757.0, "methods_agree_on_the_sign": "yes"}, "zinc blende": {"r²SCAN+rVV10": 43.4, "r²SCAN": 43.6, "PBEsol": 39.6, "LDA": 39.6, "HSE06": 49.5, "methods_agree_on_the_sign": "yes"}}, "lowest_of_these": {"r²SCAN+rVV10": "wurtzite", "r²SCAN": "wurtzite", "PBEsol": "wurtzite", "LDA": "wurtzite", "HSE06": "wurtzite"}, "changes": {"from": "GaN, stress-free", "the layered hexagonal (held flat) phase's energy over the wurtzite phase's, in meV per formula unit": {"r²SCAN+rVV10": -115.6, "r²SCAN": -113.2, "PBEsol": -115.0, "LDA": -122.7, "HSE06": -110.5, "methods_agree_on_the_sign": "yes"}, "the rock salt phase's energy over the wurtzite phase's, in meV per formula unit": {"r²SCAN+rVV10": -198.2, "r²SCAN": -199.6, "PBEsol": -198.7, "LDA": -209.9, "HSE06": -198.1, "methods_agree_on_the_sign": "yes"}, "the zinc blende phase's energy over the wurtzite phase's, in meV per formula unit": {"r²SCAN+rVV10": 29.7, "r²SCAN": 29.6, "PBEsol": 28.0, "LDA": 28.8, "HSE06": 30.6, "methods_agree_on_the_sign": "yes"}, "the wurtzite phase's gap, in eV": {"r²SCAN+rVV10": -0.3, "r²SCAN": -0.3, "PBEsol": -0.27, "LDA": -0.33, "HSE06": -0.3, "methods_agree_on_the_sign": "yes"}, "the wurtzite phase's last filled and first empty levels, in eV": {"HSE06": [0.42, 0.12]}}, "phases": {"wurtzite": {"search": "PET-MAD relaxed 51 starts, of which 51 kept this phase, and r²SCAN+rVV10 refined 2.", "r²SCAN+rVV10": {"a_A": 3.189, "c_A": 5.171, "c_over_a": 1.622, "mean_u": 0.3775, "least_and_most_buckling_of_a_column_A": [0.59, 0.68], "volume_per_cation_site_A3": 22.76, "by_element": {"Ga": {"coordination": 4.0, "bond_A": 1.944, "bader_charge_e": 1.66}, "Ti": {"coordination": 4.0, "bond_A": 1.923, "bader_charge_e": 2.05}, "Li": {"coordination": 3.8, "bond_A": 2.017, "bader_charge_e": 0.87}, "N": {"coordination": 4.0, "bond_A": 1.945, "bader_charge_e": -1.66}}}, "r²SCAN": {"a_A": 3.196, "c_A": 5.182}, "PBEsol": {"a_A": 3.193, "c_A": 5.18}, "LDA": {"a_A": 3.163, "c_A": 5.134}, "gap_eV": {"r²SCAN+rVV10": 2.07, "r²SCAN": 2.06, "PBEsol": 1.62, "LDA": 1.8, "HSE06": 2.96}}, "layered hexagonal (held flat)": {"r²SCAN+rVV10": {"a_A": 3.321, "c_A": 4.63, "c_over_a": 1.394, "mean_u": 0.5, "least_and_most_buckling_of_a_column_A": [0.0, 0.0], "volume_per_cation_site_A3": 22.12, "by_element": {"Ga": {"coordination": 3.7, "bond_A": 1.95, "bader_charge_e": 1.7}, "Ti": {"coordination": 4.1, "bond_A": 1.959, "bader_charge_e": 2.06}, "Li": {"coordination": 3.6, "bond_A": 2.029, "bader_charge_e": 0.88}, "N": {"coordination": 3.7, "bond_A": 1.954, "bader_charge_e": -1.7}}}, "r²SCAN": {"a_A": 3.322, "c_A": 4.669}, "PBEsol": {"a_A": 3.326, "c_A": 4.644}, "LDA": {"a_A": 3.297, "c_A": 4.595}, "gap_eV": {"r²SCAN+rVV10": 1.92, "r²SCAN": 1.89, "PBEsol": 1.47, "LDA": 1.66, "HSE06": 2.74}, "last_filled_and_first_empty_levels'_shifts_from_the_wurtzite_phase_eV": {"HSE06": [0.21, 0.0]}}, "rock salt": {"search": "PET-MAD relaxed 51 starts, of which 51 kept this phase, and r²SCAN+rVV10 refined 2.", "r²SCAN+rVV10": {"a_A": 4.217, "volume_per_cation_site_A3": 18.75, "by_element": {"Ga": {"coordination": 5.9, "bond_A": 2.101, "bader_charge_e": 1.75}, "Li": {"coordination": 6.0, "bond_A": 2.212, "bader_charge_e": 0.89}, "Ti": {"coordination": 5.8, "bond_A": 2.076, "bader_charge_e": 2.11}, "N": {"coordination": 5.9, "bond_A": 2.103, "bader_charge_e": -1.75}}}, "r²SCAN": {"a_A": 4.226}, "PBEsol": {"a_A": 4.226}, "LDA": {"a_A": 4.188}, "gap_eV": {"r²SCAN+rVV10": 1.6, "r²SCAN": 1.58, "PBEsol": 1.01, "LDA": 1.05, "HSE06": 2.36}, "last_filled_and_first_empty_levels'_shifts_from_the_wurtzite_phase_eV": {"HSE06": [-0.23, -0.83]}}, "zinc blende": {"search": "PET-MAD relaxed 51 starts, of which 51 kept this phase, and r²SCAN+rVV10 refined 2.", "r²SCAN+rVV10": {"a_A": 4.501, "volume_per_cation_site_A3": 22.8, "by_element": {"Ga": {"coordination": 3.9, "bond_A": 1.943, "bader_charge_e": 1.65}, "Li": {"coordination": 3.9, "bond_A": 2.026, "bader_charge_e": 0.87}, "Ti": {"coordination": 4.0, "bond_A": 1.922, "bader_charge_e": 2.03}, "N": {"coordination": 3.9, "bond_A": 1.945, "bader_charge_e": -1.65}}}, "r²SCAN": {"a_A": 4.511}, "PBEsol": {"a_A": 4.508}, "LDA": {"a_A": 4.467}, "gap_eV": {"r²SCAN+rVV10": 1.61, "r²SCAN": 1.62, "PBEsol": 1.34, "LDA": 1.28, "HSE06": 2.46}, "last_filled_and_first_empty_levels'_shifts_from_the_wurtzite_phase_eV": {"HSE06": [0.07, -0.43]}}}, "r²SCAN+rVV10_structure_of_the_wurtzite_phase": {"cell_A": [[9.566, 0.0, 0.0], [0.0, 11.046, 0.0], [0.0, 0.0, 10.341]], "fractional_positions": {"Ga": "0.9995 0.9984 0.0008; 0.1663 0.2499 0.0002; 0.0015 0.1648 0.2508; 0.1675 0.4171 0.2475; 0.9975 0.9990 0.5021; 0.1637 0.2496 0.5029; 0.9991 0.1653 0.7519; 0.1642 0.4166 0.7511; 0.0012 0.5028 0.9970; 0.1705 0.7474 0.9985; 0.9971 0.6720 0.2489; 0.1658 0.9149 0.2463; 0.9982 0.5033 0.5009; 0.1644 0.7485 0.5051; 0.0026 0.6700 0.7502; 0.1645 0.9117 0.7507; 0.3338 0.9979 0.0006; 0.4998 0.2485 0.0007; 0.3323 0.1663 0.2477; 0.5003 0.4164 0.2472; 0.5025 0.2489 0.5007; 0.3312 0.1659 0.7518; 0.3317 0.5054 0.9992; 0.4971 0.7481 0.0025; 0.3375 0.6704 0.2456; 0.5014 0.9122 0.2464; 0.5056 0.7474 0.5042; 0.5018 0.9121 0.7509; 0.6667 0.9983 0.0005; 0.8336 0.2500 0.9998; 0.6652 0.1644 0.2499; 0.6690 0.9990 0.5018; 0.8333 0.2487 0.5016; 0.6696 0.1648 0.7525; 0.8353 0.4169 0.7514; 0.6680 0.5034 0.9994; 0.8334 0.7501 0.0039; 0.8327 0.9125 0.2490; 0.6680 0.5063 0.4979; 0.8301 0.7482 0.4997; 0.6641 0.6724 0.7503; 0.8336 0.9149 0.7503", "Ti": "0.3336 0.9988 0.4981; 0.4993 0.4181 0.7478; 0.3331 0.5008 0.4962; 0.8319 0.4184 0.2475", "Li": "0.3333 0.6729 0.7509; 0.6673 0.6702 0.2490", "N": "0.0003 0.0014 0.1897; 0.1664 0.2507 0.1896; 0.9998 0.1665 0.4396; 0.1656 0.4164 0.4388; 0.9995 0.0014 0.6895; 0.1654 0.2491 0.6901; 0.9997 0.1667 0.9403; 0.1670 0.4161 0.9389; 0.0000 0.4998 0.1879; 0.1666 0.7494 0.1901; 0.9998 0.6665 0.4377; 0.1678 0.9178 0.4384; 0.9997 0.4999 0.6882; 0.1605 0.7530 0.6863; 0.0002 0.6670 0.9383; 0.1667 0.9171 0.9392; 0.3327 0.0013 0.1903; 0.4988 0.2487 0.1895; 0.3330 0.1672 0.4403; 0.5005 0.4157 0.4395; 0.3331 0.0009 0.6843; 0.5011 0.2496 0.6906; 0.3330 0.1663 0.9391; 0.4991 0.4159 0.9350; 0.3339 0.4988 0.1909; 0.4962 0.7530 0.1874; 0.3330 0.6658 0.4393; 0.4986 0.9187 0.4393; 0.3341 0.4871 0.6785; 0.5050 0.7537 0.6870; 0.3338 0.6659 0.9434; 0.5001 0.9180 0.9384; 0.6670 0.0005 0.1894; 0.8340 0.2497 0.1906; 0.6669 0.1666 0.4392; 0.8326 0.4159 0.4372; 0.6674 0.0018 0.6893; 0.8336 0.2508 0.6894; 0.6670 0.1672 0.9405; 0.8343 0.4166 0.9393; 0.6693 0.4863 0.1850; 0.8394 0.7533 0.1864; 0.6672 0.6665 0.4430; 0.8335 0.9168 0.4391; 0.6661 0.4978 0.6900; 0.8342 0.7496 0.6896; 0.6672 0.6671 0.9385; 0.8331 0.9175 0.9381"}}, "run_times": ["one phase's search with PET-MAD, and its r²SCAN+rVV10 relaxations in our DFT code, 6 runs (96 atoms): 109 to 259 s each on 8 vCPUs (AMD EPYC 9755, Intel Xeon).", "one route's r²SCAN+rVV10 relaxations and elastic bands in our DFT code, with starts and steps from PET-MAD (96 atoms): 823 s on 8 vCPUs (AMD EPYC 9755).", "r²SCAN+rVV10 single points in our DFT code, with a search for lower electronic states and Bader charges (96 atoms): 882 s on 8 vCPUs (AMD EPYC 9755).", "the phases, bands and saddle relaxed again in r²SCAN, in our DFT code, with steps from PET-MAD (96 atoms): 569 s on 8 vCPUs (AMD EPYC 9755).", "r²SCAN single points in our DFT code, with a search for lower electronic states (96 atoms): 536 s on 8 vCPUs (AMD EPYC 9755).", "the phases, bands and saddle relaxed again in PBEsol, in our DFT code, with steps from PET-MAD (96 atoms): 376 s on 8 vCPUs (AMD EPYC 9755).", "PBEsol single points in our DFT code, with a search for lower electronic states (96 atoms): 97 s on 8 vCPUs (AMD EPYC 9755).", "the phases, bands and saddle relaxed again in LDA, in our DFT code, with steps from PET-MAD (96 atoms): 516 s on 8 vCPUs (AMD EPYC 9755).", "LDA single points in our DFT code, with a search for lower electronic states (96 atoms): 88 s on 8 vCPUs (AMD EPYC 9755).", "HSE06 single points in our DFT code, with a search for lower electronic states (96 atoms): 42 s on one H100."]}